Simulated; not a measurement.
{"formula": "Li5Tl2", "space_group": "R-3m", "property": "pair of antisites", "of": {"defect": "Li and Tl on each other's sites", "charge": 0}, "method": {"name": "r²SCAN supercell, relaxed in a fixed cell", "program": "dft", "known_error": "It wasn't checked against measurement; in our tests larger cells changed it by up to 0.52 eV, and may change it by more where the two atoms aren't neighbours or leave their sites."}, "notes": ["Two nearby atoms of unlike elements, from among Li and Tl, were exchanged in a supercell of 56 atoms that repeats every 9.4 Å, and all atoms were relaxed in the fixed cell.", "An element's sites are numbered in the order in which the structure lists them.", "The values leave out spin–orbit coupling."], "structure": {"cell": {"a": 4.698, "c": 20.353}, "sites": [["Li", "3a", 0, 0, 0], ["Li", "6c", 0, 0, 0.146], ["Li", "6c", 0, 0, 0.2875], ["Tl", "6c", 0, 0, 0.4258]], "relaxed_in": "r²SCAN", "starting_structure": "a measured one from the Crystallography Open Database"}, "values": {"energy_to_exchange_two_nearby_atoms_eV": 0.51}, "ground_state": {"method": "r²SCAN", "program": "dft", "energy_above_hull_meV_per_atom": 0, "magnetic_order": "none"}, "notes_on_the_results": {"notes": ["The cheapest pair is Li3–Tl (2.81 Å), whose exchange takes 0.51 eV.", "The mean distance to the atoms that were nearest to each site goes from 2.87 to 2.95 Å with Tl on Li3's site (5 Li and 3 Tl, which end at 2.75 to 3.08 Å) and from 2.90 to 2.90 Å with Li on Tl's site (6 Li and 2 Tl, which end at 2.72 to 2.95 Å).", "A learned potential (PET-OMat) gave DFT its first guesses, and found no other low minimum by pushing the atoms around this pair, leaving aside any in which it goes back. Also relaxed: Li3–Tl (2.87 Å), 0.08 eV higher; Li2–Tl (2.92 Å), 0.14 eV higher; Li1–Tl (3.30 Å), 0.17 eV higher; Li2–Tl (3.33 Å), 0.23 eV higher. Part of that comparison is only on the relaxation's coarser k-points."]}, "run_times": {"this_property": ["The learned potential PET-OMat, relaxations of a supercell with an antisite pair (56 atoms, 5 defect positions): 35 s on 16 vCPUs (AMD EPYC).", "r²SCAN relaxation in a fixed cell, 6 runs (56 atoms, 25 k-points, 4 steps): 16 to 29 s each on 16 vCPUs (AMD EPYC), summing to 2.4 min.", "r²SCAN single point, 2 runs (7 atoms): 7 s (200 k-points) and 18 s (1,568 k-points) on 4 vCPUs (AMD EPYC).", "r²SCAN single point, 4 runs (56 atoms, 196 k-points): 55 to 91 s each on 16 vCPUs (AMD EPYC), summing to 5.0 min.", "Together these used 2.2 vCPU-hours.", "Its runs, timed or not, include those on the perfect crystal."]}}